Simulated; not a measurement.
{"formula": "TiZn", "space_group": "P4/mmm", "property": "Bader charges", "method": {"name": "r²SCAN, with Bader's analysis of the density", "program": "our DFT code", "known_error": "In our tests on over 100 crystals, our DFT code's and VASP's mean charges of an element differed by 0.01 e in the median, and by about 0.3 e at most, in perchlorates, where our DFT code's match a calculation with all the electrons."}, "notes": ["A Bader charge is not an oxidation state: in a salt it's usually smaller, and in an alloy it also counts how the atoms share the space.", "Our own script averages the atoms' charges, and gives any maximum of the density on a bond between two like atoms of a non-metal or metalloid to those atoms.", "Electrons between the atoms, as in an electride, count as an atom's unless the density has a maximum there.", "The remaining notes are on the crystal's structure and ground state.", "r²SCAN can give a metal moments that are too large, or that the real one lacks, and can choose the wrong order."], "values": {"mean_charges_e": {"Ti": 1.01, "Zn": -1.01}, "mean_basin_volumes_Å3": {"Ti": 12.2, "Zn": 18.5}}, "structure": {"cell": {"a": 2.822, "c": 3.858}, "sites": [["Ti", "1a", 0, 0, 0], ["Zn", "1d", 0.5, 0.5, 0.5]], "relaxed_in": "r²SCAN", "starting_structure": "a calculated one from the Open Quantum Materials Database"}, "ground_state": {"method": "r²SCAN", "program": "our DFT code", "energy_above_hull_meV_per_atom": 0, "magnetic_order": "antiferromagnetic"}, "notes_on_the_results": {"notes": ["The remaining notes are on the crystal's structure and ground state.", "The crystal's relaxation began in space group Cmmm with 2 atoms in the primitive cell, and ended within 0.03 Å of the higher symmetry of space group P4/mmm."]}, "run_times": {"this_property": ["Our DFT code, r²SCAN single point with Bader charges (4 atoms, 3,456 k-points, spin-polarised): 60 s on 4 vCPUs (Intel Xeon)."]}}